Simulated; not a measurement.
{"formula": "RbC4O2N2H3S", "space_group": "C2/m", "property": "large polarons", "method": {"name": "r²SCAN, by Fröhlich's model and Feynman's solution of it, from the band masses, the Born charges and the vibrations at Γ", "program": "dft", "known_error": "In our tests on six simple semiconductors and halides, the electrons' coupling lay within 20% of the value that follows from measurements in five (listed by Devreese, arXiv:cond-mat/0004497) and was half of it in CuCl (whose measured phonon we took from memory), and holes, edges of d or f bands and compounds of Pb, Bi or Po weren't tested."}, "notes": ["Masses are in electron masses, at the polar phonons' energy from each band edge, and α is the Fröhlich coupling. The model leaves out short-range forces, which can trap a carrier whatever its α.", "Here k is in the reciprocal vectors of the cell that is given.", "The remaining notes are on the crystal's structure and ground state.", "The gap in r²SCAN is typically 20 to 30% too narrow, by our tests."], "values": {"electron_frohlich_coupling": 6.91, "electron_polaron_binding_meV": null, "electron_polaron_mass_m_e": null, "hole_frohlich_coupling": 6.5, "hole_polaron_binding_meV": null, "hole_polaron_mass_m_e": null, "mean_longitudinal_polar_phonon_meV": 30}, "structure": {"cell": {"a": 7.691, "b": 11.765, "c": 7.581, "beta": 100.38}, "sites": [["Rb", "4g", 0, 0.2501, 0], ["C", "4i", 0.1763, 0, 0.7187], ["C", "4i", 0.2737, 0, 0.3825], ["C", "8j", 0.2075, 0.1032, 0.6396], ["O", "8j", 0.197, 0.2003, 0.7077], ["N", "8j", 0.2447, 0.4025, 0.5295], ["H", "4i", 0.1381, 0, 0.8487], ["H", "8j", 0.2258, 0.3268, 0.5931], ["S", "4i", 0.3151, 0, 0.1709]], "relaxed_in": "r²SCAN", "starting_structure": "a measured one from the Crystallography Open Database"}, "ground_state": {"method": "r²SCAN", "program": "dft", "energy_above_hull_meV_per_atom": 78, "magnetic_order": "none"}, "notes_on_the_results": {"notes": ["ε∞ is 2.98 and ε₀ is 5.52, and 1/ε∞ − 1/ε₀, as a mean over directions, is 0.155. The longitudinal polar modes that screen most lie between 9 and 208 meV. One mean stands for them only roughly.", "Electrons, at a point near k = (0, 0.33, 0): the conductivity mass is 2.4, and α uses ⟨√m⟩² = 2.9. Summed over the polar modes, α is 6.91, and with a mean phonon of 31 meV the length √(ħ/2mω) is 6.6 Å. The polaron is bound by 245 meV, and its mass is 59. With the band's anisotropy, the coupling adds to the polaron's mass, to first order, as α = 9.07 would in a round band. By direction and band, the masses run from about 0.96 to 25 or more, so one mass stands for them only roughly. The polaron's binding and mass count as no value, since so strongly coupled a carrier may well trap itself and hop, which a large polaron's model doesn't describe.", "Holes, at the zone-boundary point k = (0, 1, 0): the conductivity mass is 2.2, and α uses ⟨√m⟩² = 2.7. Summed over the polar modes, α is 6.50, and with a mean phonon of 32 meV the length √(ħ/2mω) is 6.7 Å. The polaron is bound by 235 meV, and its mass is 44. With the band's anisotropy, the coupling adds to the polaron's mass, to first order, as α = 8.42 would in a round band. By direction and band, the masses run from about 1.3 to 26 or more, so one mass stands for them only roughly. The polaron's binding and mass count as no value, since so strongly coupled a carrier may well trap itself and hop, which a large polaron's model doesn't describe.", "Each band within 0.12 eV of an edge is calculated out to 0.4 Å⁻¹ from it, and interpolated smoothly between the calculated directions. The conductivity mass is from the carriers' mean squared speed in those bands, by Boltzmann's weights. Their kT is set to two fifths of the phonons' energy, so that a parabolic band's current would be carried at that energy.", "For the coupling and the range of masses, a band is taken as a parabola in each direction, which understates α and the polaron's mass where it flattens further out. Where it doesn't reach the phonons' energy, the parabola is fitted where it comes nearest to that, and is rough. In the coupling, a split-off band counts by its Boltzmann factor at 300 K, or is left out if it's over 0.04 eV away and flat in some direction. A polaron's mass is the conductivity mass times the factor that Feynman's whole solution gives for the ellipsoid that best fits its band."]}, "run_times": {"this_property": ["r²SCAN DFPT Γ-point phonons, permittivity and Born charges with their ground state (26 atoms, 30 k-points, further k-points of its own for the field's response): 56 s on 16 vCPUs (Intel Xeon).", "r²SCAN single point with band energies, 2 runs (26 atoms, 30 k-points): 20 s (bands at 105 k-points) and 25 s (bands at 197 k-points) on 16 vCPUs (Intel Xeon).", "r²SCAN single point with band energies (26 atoms, 30 k-points, bands at 1 k-point): 17 s on 4 vCPUs (Intel Xeon).", "Together these used 28 vCPU-minutes."]}}